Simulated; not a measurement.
{"formula": "Y7Cu3Te12", "space_group": "P1", "property": "refractive index and optical absorption", "method": {"name": "r²SCAN+rVV10 by independent particles, moved to HSE06's gap, without excitons, local fields, phonons or spin–orbit coupling", "program": "our DFT code", "known_error": "In our tests on 54 crystals with direct gaps over 1.2 eV, it missed the refractive index measured below the gap by 3% on average, while Abbe numbers were about a quarter too high, and absorption near the edge was often only half the measured."}, "notes": ["If p, d or f levels of Te form a band edge, spin–orbit coupling mixes them, which can brighten a weak or forbidden transition, though not one that parity forbids, and can shrink the spread between polarisations.", "The onsets share the error of HSE06's gap. In our tests on 80 compounds of Cu or Ag, HSE06 missed the measured gap by 0.35 eV on average, and was usually too narrow.", "Coordinates of k are in the reciprocal axes of the conventional cell.", "The remaining notes are on the crystal's structure and ground state.", "r²SCAN+rVV10 puts Cu's and Ag's filled d levels too high, so such a compound's gap is typically 0.6 to 1.1 eV too narrow, and can close.", "With spin–orbit coupling a gap in r²SCAN+rVV10 is usually too narrow, so it needn't be nearer the real one than the gap without."], "caution": "Some of these results are doubtful; see the notes after them.", "values": {"refractive_index_at_long_wavelengths": 3.02, "electronic_permittivity": 9.14, "refractive_index_at_589_nm": 4.12, "refractive_index_at_589_nm_by_polarisation": {"at 29° from b": 3.96, "at 60° from a": 4.02, "nearly perpendicular to the ab plane": 4.37}, "birefringence_at_long_wavelengths": 0.02, "birefringence_at_589_nm": 0.414, "abbe_number": null, "onset_of_direct_absorption_at_1_per_μm_eV": 1.93, "onset_above_band_gap_eV": 0.92, "onset_of_direct_absorption_at_10_per_μm_eV": 2.13, "direct_absorption_at_589_nm_per_μm": 8.0, "efficiency_of_an_ideal_solar_cell_0.5_μm_thick_by_direct_absorption_percent": 11.2}, "structure": {"cell": {"a": 7.477, "b": 7.476, "c": 14.15, "alpha": 84.99, "beta": 79.92, "gamma": 59.98}, "sites": [["Y", "1a", 0, 0, 0], ["Y", "1a", 0.0856, 0.6687, 0.7438], ["Y", "1a", 0.1711, 0.3396, 0.4915], ["Y", "1a", 0.3275, 0.3332, 0.9998], ["Y", "1a", 0.498, 0.6656, 0.4915], ["Y", "1a", 0.6685, 0.6724, 0.9999], ["Y", "1a", 0.8414, 0.9957, 0.491], ["Cu", "1a", 0.5564, 0.3355, 0.3256], ["Cu", "1a", 0.6069, -0.0002, 0.175], ["Cu", "1a", 0.9429, 0.3344, 0.1748], ["Te", "1a", 0.0385, 0.3351, 0.8715], ["Te", "1a", 0.1268, 0.0032, 0.6211], ["Te", "1a", 0.2093, 0.671, 0.3616], ["Te", "1a", 0.2885, -0.0044, 0.1314], ["Te", "1a", 0.3765, 0.6658, 0.8727], ["Te", "1a", 0.4631, 0.3307, 0.6218], ["Te", "1a", 0.545, 0.9966, 0.3644], ["Te", "1a", 0.6162, 0.3409, 0.1301], ["Te", "1a", 0.7082, 0.0043, 0.8715], ["Te", "1a", 0.7909, 0.6677, 0.6212], ["Te", "1a", 0.8829, 0.3336, 0.3643], ["Te", "1a", 0.9607, 0.6682, 0.1326]], "relaxed_in": "r²SCAN+rVV10", "starting_structure": "a calculated one from the Materials Project"}, "ground_state": {"method": "r²SCAN+rVV10", "program": "our DFT code", "energy_above_hull_meV_per_atom": 15, "magnetic_order": "none"}, "notes_on_the_results": {"notes": ["Every transition is moved up by 0.45 eV, which makes the least direct gap 1.77 eV, as in HSE06. The band gap in HSE06 is 1.00 eV, and without phonons nothing is absorbed between the two.", "The transition across r²SCAN+rVV10's least direct gap, at the zone-boundary point k = (0, 0.5, −0.5), is weak: its Kane energy 2|p|²/m is 0.14 eV, as a mean over polarisations. The first transition at that point whose mean Kane energy is 1 eV or more lies 0.35 eV higher.", "Some polarisation reaches 1 per μm at 1.81 eV, and at 2.02 eV all of them do, a spread of 0.21 eV. The first polarisation lies at 18° from c and the last at 58° from b, 76° apart.", "Up to 9 eV, the mean ε₂, smoothed by 0.1 eV, has peaks of 11 at 2.8 eV and 9.2 at 5.1 eV.", "Light of 589 nm lies above the direct gap, so the index there is the real part of a complex one, which we haven't tested and which can change fast with the wavelength. The mean index rises by 0.0765 from 656 to 486 nm, for an Abbe number of 40.8, which doesn't count, since the crystal absorbs at or near those wavelengths.", "Sunlight (AM1.5G) offers 48.0 mA/cm² above the band gap of 1.00 eV, of which a film 500 nm thick on a mirror, with no reflection at its front, absorbs 17.7 by direct transitions. With only the radiative loss of a perfect absorber with that gap, a film's efficiency would be 11.2%. With so indirect a gap a real film also absorbs with a phonon's help, as silicon does, and could be far more efficient.", "Spin–orbit coupling, which is left out, narrows the least direct gap by 0.05 eV, and may move the onsets by as much.", "The remaining notes are on the crystal's structure and ground state.", "An estimate puts this formula's other structure higher. It rests on a stored DFT result in VASP's r²SCAN+rVV10, shifted by a fit to the scale of our DFT code's r²SCAN+rVV10. Only the shift depends on a structure that a learned potential relaxed.", "The ground state's band edges weren't searched for again with spin–orbit coupling, so its gap with that may be too wide."]}, "run_times": {"this_property": ["Our DFT code, HSE06 single point with band energies (22 atoms, 18 k-points, bands at 6 k-points): 38 s on 32 vCPUs (AMD EPYC).", "Our DFT code, HSE06 single point (22 atoms, 18 k-points): 38 s on 32 vCPUs (AMD EPYC).", "Our DFT code, r²SCAN+rVV10 single point with independent-particle optics (22 atoms, 60 k-points, 316 bands, k·p interpolation between the k-points): 3.5 min on 16 vCPUs (AMD EPYC).", "Our DFT code, r²SCAN+rVV10 single point with independent-particle optics (22 atoms, 60 k-points, 1 k-point for the optics, 70 empty bands): 2.0 min on 16 vCPUs (AMD EPYC).", "Together these used 2.2 vCPU-hours."]}}